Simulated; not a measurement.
{"formula": "CaP2O6", "space_group": "Cc", "property": "spin–orbit splittings at the band edges", "method": {"name": "r²SCAN with spin–orbit coupling", "program": "dft", "known_error": "In our tests on 11 semiconductors with no atom heavier than tellurium, r²SCAN's split-off energies were typically 5% under the measured ones (in Carrier and Wei, arXiv:cond-mat/0403409), while its gaps are usually too narrow, and its spin splittings have had only one test against measurement (Sakano et al., arXiv:1205.3005)."}, "notes": ["The bands, and so the gap, were made self-consistent with spin–orbit coupling, with no atom moved.", "Coordinates of k are in the reciprocal axes of the conventional cell.", "The remaining notes are on the crystal's structure and ground state.", "The gap in r²SCAN is typically 20 to 30% too narrow, by our tests."], "structure": {"cell": {"a": 9.571, "b": 9.497, "c": 10.398, "beta": 93.37}, "sites": [["Ca", "4a", 0, 0.008, 0], ["Ca", "4a", 0.1739, 0.3197, 0.4835], ["P", "4a", 0.1836, 0.3122, 0.9131], ["P", "4a", 0.3776, 0.0138, 0.5965], ["P", "4a", 0.4126, 0.2676, 0.7495], ["P", "4a", 0.4378, 0.2337, 0.2435], ["O", "4a", 0.0275, 0.1778, 0.3404], ["O", "4a", 0.0656, 0.3578, 0.8064], ["O", "4a", 0.1259, 0.215, 0.0074], ["O", "4a", 0.2446, 0.0808, 0.5447], ["O", "4a", 0.26, 0.4433, 0.9535], ["O", "4a", 0.2839, 0.2179, 0.8285], ["O", "4a", 0.3368, 0.1081, 0.1954], ["O", "4a", 0.3612, 0.3631, 0.6422], ["O", "4a", 0.3682, 0.3155, 0.3442], ["O", "4a", 0.4607, 0.1214, 0.6945], ["O", "4a", 0.4809, 0.0404, 0.0087], ["O", "4a", 0.4937, 0.311, 0.1324]], "relaxed_in": "r²SCAN", "starting_structure": "a measured one from the Crystallography Open Database"}, "values": {"r²SCAN_gap_without_the_coupling_eV": 6.49, "r²SCAN_gap_with_the_coupling_eV": 6.49, "valence_top_at": "zone-boundary point k = (1, 0, 0)", "conduction_bottom_at": "Γ", "valence_spin_splitting_meV": 0, "valence_spin_splitting_coefficient_α_eV_Å": "under 0.05", "conduction_spin_splitting_meV": 0, "conduction_spin_splitting_coefficient_α_eV_Å": "under 0.05"}, "ground_state": {"method": "r²SCAN", "program": "dft", "energy_above_hull_meV_per_atom": 0, "magnetic_order": "none"}, "notes_on_the_results": {"notes": ["Without the coupling, neither edge is a threefold level that lies clear of the other bands, so no split-off energy is given.", "Spins at the valence edge: the band's two branches lie within 1 meV of each other. Near the zone-boundary point k = (1, 0, 0) they have no splitting that is linear in k, or one with a coefficient under 0.05 eV Å. The fit gives about 0.008, which is too small to be resolved here.", "Spins at the conduction edge: the band's two branches lie within 1 meV of each other. Near Γ they have no splitting that is linear in k, or one with a coefficient under 0.05 eV Å."]}, "run_times": {"this_property": ["r²SCAN+SOC single point with band energies (36 atoms, 24 k-points, with a search for the band edges over many further k-points): 3.2 min on 16 vCPUs (AMD EPYC)."]}}